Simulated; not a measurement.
{"formula": "Ba7La", "space_group": "Fm-3m", "property": "Bader charges", "method": {"name": "r²SCAN, with Bader's analysis of the density", "program": "our DFT code", "known_error": "In our tests on over 100 crystals, our DFT code's and VASP's mean charges of an element differed by 0.01 e in the median, and by about 0.3 e at most, in perchlorates, where our DFT code's match a calculation with all the electrons."}, "notes": ["Sites are numbered by element in the order of the structure's list, and are given only where an element's atoms differ by 0.05 e or more.", "A Bader charge is not an oxidation state: in a salt it's usually smaller, and in an alloy it also counts how the atoms share the space.", "Our own script averages the atoms' charges, and gives any maximum of the density on a bond between two like atoms of a non-metal or metalloid to those atoms.", "Electrons between the atoms, as in an electride, count as an atom's unless the density has a maximum there.", "The remaining notes are on the crystal's structure and ground state.", "r²SCAN can give a metal moments that are too large, or that the real one lacks, and can choose the wrong order."], "caution": "The crystal's structure or ground state is in some doubt; see the notes after the results.", "structure": {"cell": {"a": 12.54}, "sites": [["Ba", "4a", 0, 0, 0], ["Ba", "24d", 0, 0.25, 0.25], ["La", "4b", 0.5, 0.5, 0.5]], "relaxed_in": "r²SCAN", "starting_structure": "a calculated one from the Alexandria database"}, "values": {"mean_charges_e": {"Ba": 0.23, "La": -1.5}, "charges_of_unlike_sites_e": {"Ba1": 0.04, "Ba2": 0.27}, "mean_basin_volumes_Å3": {"Ba": 56.3, "La": 95.0}, "electrons_outside_the_atoms_per_formula_unit": 0.14}, "ground_state": {"method": "r²SCAN", "program": "our DFT code", "energy_above_hull_meV_per_atom": 79, "magnetic_order": "ferromagnetic", "kind_of_order_is_decided_in_this_method": false}, "notes_on_the_results": {"notes": ["The density has maxima away from the nuclei, whose 0.14 electrons per formula unit belong to no atom.", "The remaining notes are on the crystal's structure and ground state.", "The magnetic order is undecided, since the lowest states are too close to rank with confidence."]}, "run_times": {"this_property": ["Our DFT code, r²SCAN single point with Bader charges (8 atoms, 6×6×6 k-mesh, spin-polarised): 54 s on 4 vCPUs (AMD EPYC)."]}}